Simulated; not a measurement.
{"title": "NH₃(g) + CH₃* → NH₂* + CH₄(g), at a surface In atom on otherwise H-covered InN(0001)", "sort": "exchange with a surface group", "process": "epitaxy on InN from the vapour, or its doping, pretreatment or contamination", "equation": "NH₃(g) + CH₃* → NH₂* + CH₄(g)", "surface": "H-covered InN(0001): the face that ends in In. Three top atoms in four bear H, except at the reacting site. The site is two neighbouring top atoms (In and In), of which the first bears CH₃ and the second H. The step takes place at the first of those two atoms. In the equation, * marks a group on the surface.", "molecules": ["ammonia"], "series": [{"series": "exchange with a surface group, as the crystal changes (reaction: NH₃(g) + CH₃* → NH₂* + CH₄(g); face: (0001); cover of the other sites: H; other atom's group: H)", "what_changes": "the crystal", "here": "InN, at a surface In atom, with one top atom in four uncovered"}, {"series": "exchange with a surface group, as the reaction changes (crystal: InN; face: (0001); cover of the other sites: H; other atom's group: H; at a surface In atom, with one top atom in four uncovered)", "what_changes": "the reaction", "here": "NH₃(g) + CH₃* → NH₂* + CH₄(g)"}], "method": {"slab": "The slab has 8 atomic layers, and was built at the bulk's r²SCAN+rVV10 lattice constants. Its lowest two layers are held, as is the underside's ending of H on three dangling bonds in four and BF₃ on the fourth. The top's reconstruction and cover were chosen, and weren't tested against others. For this record DFT relaxed all but the 45 held atoms of the slab's 129 (In₄₈B₃CH₂₀N₄₈F₉), in a periodic cell of 12.25 by 12.25 Å at 120° (1.30 nm²) that is 27.5 Å high.", "dft": "Plane-wave PAW DFT in our DFT code, with a cutoff of 570 eV (around which the plane waves fade out), a 2×2 mesh of k-points shifted from Γ by 0.5 and 0.5 of a step, Gaussian smearing of 0.02 eV and a dipole correction. Each gas is one molecule in a box, at the same cutoff. Structures were converged on r²SCAN+rVV10's own forces, to 0.03 eV/Å unless a doubt says otherwise, by our optimiser, in which a learned potential only chooses the next point. Each energy is then a single point with a search for lower electronic states, magnetic ones included. The values in HSE06-D3(BJ), rev-vdW-DF2, RPBE and ωB97M-V are such single points on r²SCAN+rVV10's structures, and not those methods' own minima or saddles. RPBE has no dispersion term, so can put a state that dispersion binds, as it does a large adsorbed molecule, far too high.", "search": "Paths were searched with the potential PET-MAD (PET-MAD-S 1.6, learned from r²SCAN without spin), with D3(BJ) added. From 1 choice of reacting atoms it relaxed 96 poses with the bonds half made, tried to climb from 2 of them to saddles, and drove the bonds from 10 other starts, and found 12 paths, repeats included. One of the lowest paths was then tried in DFT. Each saddle has a negative curvature in DFT, and was followed down on both sides. A lower path, or another reaction altogether, may exist. Any barrier between the gas and the path's start wasn't searched for in DFT.", "zero_point_terms": "They are harmonic, from the vibrations of 12 atoms at and around the reacting bonds, with all the others held. Each is for r²SCAN+rVV10's own states, and needn't suit a method whose value is between others.", "warnings": "The optimiser's points go through the program's interface for dynamics, which can warn of a trajectory's energy whenever the search jumps to an unrelated structure. A real change of electronic state at a given structure shows against its single point, and is then listed as a doubt."}, "known_errors": ["This sort of step hasn't been checked against measurements. Where 17 of our saddles' energies from the gas were set against experiments, mostly for small molecules on silicon and metals, r²SCAN+rVV10 was off by 0.38 eV on average (70% of their mean size), and too low in 16. On the same structures the error was 0.30 eV (55%) in rev-vdW-DF2, 0.28 eV (51%) in RPBE.", "In 94 random steps of this kind, a second search with two to four times the tries found a path more than 0.1 eV lower, or one with no barrier, in 6, where barriers averaged 1.0 eV. Six slower ones hadn't ended, and neither search can find a mechanism that wasn't among its routes.", "On our structures, mostly of non-metals, VASP's single points repeated 133 of r²SCAN+rVV10's barriers to 0.008 eV on average (1% of their mean size), and 159 reaction energies to 0.012 eV (1%). A finer k-mesh moved such values by under 0.01 eV on average (under 1%), and by 0.17 eV at most.", "Energies are electronic ones, extrapolated to no smearing, with no zero-point, thermal or entropy terms and no spin–orbit coupling. They hold for this slab and coverage, and the slab's size wasn't varied for this case."], "reacting_bonds": {"site_and_mechanism": "the molecule's H atom bonds to the surface group's C atom, and the rest of the molecule stays on the surface", "bonds_to_form": ["H131–C126"], "bonds_to_break": ["N130–H131", "In6–C126"], "pairs_that_the_search_drew_together": ["N130–In6"]}, "outcome": "One saddle was found on the path.", "values": [{"quantity": "barrier", "definition": "The energy of the saddle less that of the path's start.", "eV": {"r²SCAN+rVV10": 1.38, "HSE06-D3(BJ)": 1.48, "rev-vdW-DF2": 1.36, "RPBE": 1.43, "ωB97M-V": 1.6}, "agreement": "The slab's 4 methods with dispersion span 0.24 eV, or 17% of r²SCAN+rVV10's value.", "zero_point_term_to_add_eV": {"r²SCAN+rVV10": -0.16}}, {"quantity": "saddle's energy from the gas", "definition": "The energy of the saddle less that of the reactants apart. It's negative where the saddle lies below the gas's level.", "eV": {"r²SCAN+rVV10": -0.23, "HSE06-D3(BJ)": -0.14, "rev-vdW-DF2": -0.05, "RPBE": 0.51, "ωB97M-V": -0.08}, "agreement": "The slab's 4 methods with dispersion agree on the sign, and span 0.18 eV, or 78% of r²SCAN+rVV10's value. RPBE, without dispersion, has the opposite sign to r²SCAN+rVV10.", "zero_point_term_to_add_eV": {"r²SCAN+rVV10": -0.04}}, {"quantity": "reverse barrier", "definition": "The energy of the saddle less that of the path's end.", "eV": {"r²SCAN+rVV10": 1.0, "HSE06-D3(BJ)": 0.98, "rev-vdW-DF2": 0.98, "RPBE": 1.04, "ωB97M-V": 1.13}, "agreement": "The slab's 4 methods with dispersion span 0.15 eV, or 15% of r²SCAN+rVV10's value.", "zero_point_term_to_add_eV": {"r²SCAN+rVV10": -0.11}}, {"quantity": "adsorption energy", "definition": "The energy of the path's start less that of the reactants apart. It's negative where the gas binds, before it reacts. Only places near the reacting sites were searched.", "eV": {"r²SCAN+rVV10": -1.61, "HSE06-D3(BJ)": -1.62, "rev-vdW-DF2": -1.4, "RPBE": -0.92, "ωB97M-V": -1.68}, "agreement": "The slab's 4 methods with dispersion agree on the sign, and span 0.28 eV, or 17% of r²SCAN+rVV10's value. RPBE, without dispersion, has the same sign as r²SCAN+rVV10.", "zero_point_term_to_add_eV": {"r²SCAN+rVV10": 0.12}}, {"quantity": "reaction energy", "definition": "The energy of the products apart less that of the reactants apart. It's negative where the step releases energy. The surface after was relaxed from this path's end, and may not be in its lowest form.", "eV": {"r²SCAN+rVV10": -0.88, "HSE06-D3(BJ)": -0.74, "rev-vdW-DF2": -0.77, "RPBE": -0.65, "ωB97M-V": -0.81}, "agreement": "The slab's 4 methods with dispersion agree on the sign, and span 0.14 eV, or 16% of r²SCAN+rVV10's value. RPBE, without dispersion, has the same sign as r²SCAN+rVV10.", "zero_point_term_to_add_eV": {"r²SCAN+rVV10": 0.04}}, {"quantity": "reaction energy before anything leaves", "definition": "The energy of the path's end less that of the reactants apart.", "eV": {"r²SCAN+rVV10": -1.23, "HSE06-D3(BJ)": -1.12, "rev-vdW-DF2": -1.02, "RPBE": -0.52, "ωB97M-V": -1.21}, "agreement": "The slab's 4 methods with dispersion agree on the sign, and span 0.21 eV, or 17% of r²SCAN+rVV10's value. RPBE, without dispersion, has the same sign as r²SCAN+rVV10.", "zero_point_term_to_add_eV": {"r²SCAN+rVV10": 0.08}}, {"quantity": "desorption energy of what leaves", "definition": "The energy of the products apart less that of the path's end. It includes the surface's relaxation afterwards, and no barrier to it was searched for.", "eV": {"r²SCAN+rVV10": 0.35, "HSE06-D3(BJ)": 0.38, "rev-vdW-DF2": 0.25, "RPBE": -0.13, "ωB97M-V": 0.4}, "agreement": "The slab's 4 methods with dispersion agree on the sign, and span 0.15 eV, or 43% of r²SCAN+rVV10's value. RPBE, without dispersion, has the opposite sign to r²SCAN+rVV10.", "zero_point_term_to_add_eV": {"r²SCAN+rVV10": -0.03}}], "rate_constants": {"about": "log₁₀ of rates in s⁻¹ over one saddle at one site, by harmonic transition-state theory. Each takes its method's energies, and r²SCAN+rVV10's quantum vibrations of the atoms that the zero-point terms cover, with those under 50 cm⁻¹ raised to that. The spread is that of the methods with dispersion. It isn't the whole error, since tunnelling, other paths, anharmonic motion and the other atoms' entropy are left out. None is given where a barrier is too low for the theory, or from a molecule that the method binds by under 3kT. They haven't been checked against measurements, and aren't rates of growth or etching.", "tables": [{"of": "From the gas over the saddle. It's for a free site and an ideal gas at 1 Torr, and holds while adsorbed molecules mostly desorb again. None is given where they would mostly fill the site.", "rates": [{"celsius": 400, "log10_per_second": {"r²SCAN+rVV10": null, "HSE06-D3(BJ)": null, "rev-vdW-DF2": 2.4, "RPBE": -1.8, "ωB97M-V": null}}, {"celsius": 550, "log10_per_second": {"r²SCAN+rVV10": 3.5, "HSE06-D3(BJ)": 2.9, "rev-vdW-DF2": 2.3, "RPBE": -1.1, "ωB97M-V": 2.5}, "spread_in_decades": 1.2}, {"celsius": 700, "log10_per_second": {"r²SCAN+rVV10": 3.3, "HSE06-D3(BJ)": 2.8, "rev-vdW-DF2": 2.3, "RPBE": -0.6, "ωB97M-V": 2.5}, "spread_in_decades": 1.0}]}, {"of": "From the path's start over the saddle. The molecule can desorb instead, so this doesn't rank gases by how readily they react.", "rates": [{"celsius": 400, "log10_per_second": {"r²SCAN+rVV10": 3.2, "HSE06-D3(BJ)": 2.5, "rev-vdW-DF2": 3.4, "RPBE": 2.8, "ωB97M-V": 1.5}, "spread_in_decades": 1.9}, {"celsius": 550, "log10_per_second": {"r²SCAN+rVV10": 4.9, "HSE06-D3(BJ)": 4.3, "rev-vdW-DF2": 5.1, "RPBE": 4.6, "ωB97M-V": 3.5}, "spread_in_decades": 1.6}, {"celsius": 700, "log10_per_second": {"r²SCAN+rVV10": 6.1, "HSE06-D3(BJ)": 5.6, "rev-vdW-DF2": 6.2, "RPBE": 5.8, "ωB97M-V": 4.9}, "spread_in_decades": 1.3}]}, {"of": "Backwards from the path's end over the saddle. The molecule can desorb instead, so this doesn't rank gases by how readily they react.", "rates": [{"celsius": 400, "log10_per_second": {"r²SCAN+rVV10": 5.3, "HSE06-D3(BJ)": 5.4, "rev-vdW-DF2": 5.5, "RPBE": null, "ωB97M-V": 4.3}, "spread_in_decades": 1.2}, {"celsius": 550, "log10_per_second": {"r²SCAN+rVV10": 6.5, "HSE06-D3(BJ)": 6.6, "rev-vdW-DF2": 6.7, "RPBE": null, "ωB97M-V": 5.7}, "spread_in_decades": 1.0}, {"celsius": 700, "log10_per_second": {"r²SCAN+rVV10": 7.4, "HSE06-D3(BJ)": 7.4, "rev-vdW-DF2": null, "RPBE": null, "ωB97M-V": 6.7}}]}]}, "states": {"about": "All of these are r²SCAN+rVV10's, unless a key names another method. An atom's number is its place in the cell, and a bonded neighbour is any atom within about 1.3 times the sum of the covalent radii, which at a saddle can be a mere contact. Energies count from the surface before the step, with any arriving gas far away. An imaginary wavenumber is from DFT's curvature along a direction that the optimiser's model gave, so its size is a lower limit. Stiff vibrations are the harmonic ones above 1300 cm⁻¹, of the atoms around the reacting bonds alone. A slab's gap and edges are those of the whole thin slab at its k-points, surface states and underside included, so they aren't the material's own. Those points omit Γ, so they can overstate even the slab's gap, and serve only to compare states. Where a molecule has no bound empty level, its LUMO is a state of its box. The dipole is the whole cell's, and is positive where its positive end is on top.", "in_order": [{"state": "the surface before the step", "is": "a minimum", "lengths_Å": {"In6–C126": 2.17}, "stiff_vibrations_per_cm": [1440, 1446, 3040, 3124, 3140], "bonded_neighbours_Å": {"In6": "C126 2.17, N17 2.19, N16 2.21, N20 2.21", "C126": "H129 1.09, H128 1.09, H127 1.09, In6 2.17"}, "bader_charges_e": {"In6": 1.44, "C126": -0.38}, "gap_eV": {"r²SCAN+rVV10": 1.37, "HSE06-D3(BJ)": 1.99}, "band_edges_from_the_vacuum_eV": {"r²SCAN+rVV10": {"highest_filled": -6.52, "lowest_empty": -5.15}, "HSE06-D3(BJ)": {"highest_filled": -6.97, "lowest_empty": -4.98}}, "dipole_e_Å": 0.85}, {"state": "the arriving gas", "is": "a molecule of NH₃", "lengths_Å": {"N130–H131": 1.01}, "stiff_vibrations_per_cm": [1670, 1670, 3475, 3593, 3595], "bonded_neighbours_Å": {"N130": "H133 1.01, H131 1.01, H132 1.01", "H131": "N130 1.01"}, "bader_charges_e": {"N130": -1.05, "H131": 0.35}, "homo_lumo_gap_eV": {"r²SCAN+rVV10": 6.24, "HSE06-D3(BJ)": 6.76}}, {"state": "the path's start", "is": "a minimum", "energy_eV": -1.61, "lengths_Å": {"H131–C126": 2.66, "N130–H131": 1.02, "In6–C126": 2.18, "N130–In6": 4.11}, "bonded_neighbours_Å": {"In6": "C126 2.18, N17 2.19, N16 2.20, N20 2.20", "C126": "H128 1.09, H127 1.09, H129 1.09, In6 2.18", "N130": "H131 1.02, H132 1.02, H133 1.02, In1 2.29", "H131": "N130 1.02"}, "bader_charges_e": {"In6": 1.45, "C126": -0.39, "N130": -1.15, "H131": 0.42, "sum over the atoms from the gas": 0.13}, "gap_eV": {"r²SCAN+rVV10": 1.38, "HSE06-D3(BJ)": 2.01}, "dipole_e_Å": 1.27, "other_bonds_since_the_reactants": "In1–N130 formed"}, {"state": "the saddle", "is": "a saddle", "energy_eV": -0.23, "lengths_Å": {"H131–C126": 1.31, "N130–H131": 1.49, "In6–C126": 2.43, "N130–In6": 3.42}, "angles_deg": {"N130–H131–C126": 160, "In6–C126–H131": 72}, "imaginary_wavenumber_per_cm": 1132, "bonded_neighbours_Å": {"In6": "N16 2.13, N17 2.14, N20 2.16, C126 2.43", "C126": "H129 1.09, H127 1.09, H128 1.10, H131 1.31, In6 2.43", "N130": "H133 1.02, H132 1.02, In1 2.14", "H131": "C126 1.31"}, "bader_charges_e": {"In6": 1.55, "C126": -0.41, "N130": -1.22, "H131": 0.35}, "gap_eV": {"r²SCAN+rVV10": 1.38, "HSE06-D3(BJ)": 2.01}, "dipole_e_Å": 1.14, "other_bonds_since_the_reactants": "In1–N130 formed"}, {"state": "the path's end", "is": "a minimum", "energy_eV": -1.23, "lengths_Å": {"H131–C126": 1.09, "N130–H131": 4.61, "In6–C126": 4.57, "N130–In6": 2.28}, "bonded_neighbours_Å": {"In6": "N16 2.14, N17 2.15, N20 2.19, N130 2.28", "C126": "H127 1.09, H131 1.09, H128 1.09, H129 1.09", "N130": "H133 1.02, H132 1.02, In6 2.28, In1 2.29", "H131": "C126 1.09"}, "bader_charges_e": {"In6": 1.56, "C126": -0.07, "N130": -1.27, "H131": 0.01}, "gap_eV": {"r²SCAN+rVV10": 1.37, "HSE06-D3(BJ)": 1.99}, "dipole_e_Å": 1.22, "other_bonds_since_the_reactants": "In1–N130 formed"}, {"state": "the surface after the step", "is": "a minimum", "lengths_Å": {"N130–In6": 2.28}, "stiff_vibrations_per_cm": [1537, 3424, 3518], "bonded_neighbours_Å": {"In6": "N16 2.14, N17 2.15, N20 2.19, N130 2.28", "N130": "H133 1.02, H132 1.02, In6 2.28, In1 2.28"}, "bader_charges_e": {"In6": 1.57, "N130": -1.27}, "gap_eV": {"r²SCAN+rVV10": 1.36, "HSE06-D3(BJ)": 1.98}, "band_edges_from_the_vacuum_eV": {"r²SCAN+rVV10": {"highest_filled": -6.23, "lowest_empty": -4.87}, "HSE06-D3(BJ)": {"highest_filled": -6.67, "lowest_empty": -4.68}}, "dipole_e_Å": 1.06, "other_bonds_since_the_reactants": "In1–N130 formed"}, {"state": "the leaving gas", "is": "a molecule of CH₄", "lengths_Å": {"H131–C126": 1.09}, "bonded_neighbours_Å": {"C126": "H127 1.09, H131 1.09, H128 1.09, H129 1.09", "H131": "C126 1.09"}, "bader_charges_e": {"C126": 0.02, "H131": -0.01}, "homo_lumo_gap_eV": {"r²SCAN+rVV10": 9.74, "HSE06-D3(BJ)": 10.18}}]}, "structures": {"about": "Positions in Å of the reacting groups and the atoms that hold them, with the vacuum along +z. The slab is periodic in its plane, so two bonded atoms may be printed a cell apart. The minima and saddles are r²SCAN+rVV10's.", "the path's start": "In1 4.09 0.00 17.09; In6 4.07 3.53 17.39; N16 5.12 1.79 16.56; N17 2.04 3.54 16.57; N20 5.12 5.27 16.57; C126 4.09 3.51 19.57; H127 4.99 3.01 19.94; H128 4.09 4.53 19.96; H129 3.19 3.01 19.95; N130 4.07 -0.07 19.38; H131 4.12 0.86 19.79; H132 4.86 -0.62 19.73; H133 3.22 -0.52 19.71", "the saddle": "In1 4.07 0.01 17.23; In6 4.08 3.47 17.17; N16 5.15 1.76 16.51; N17 2.03 3.53 16.58; N20 5.12 5.27 16.58; C126 4.03 3.48 19.60; H127 4.86 3.35 20.29; H128 4.15 4.52 19.26; H129 3.07 3.47 20.14; N130 4.02 0.75 19.24; H131 4.03 2.24 19.19; H132 4.84 0.48 19.78; H133 3.21 0.43 19.77", "the path's end": "In1 4.08 0.15 17.20; In6 4.07 3.36 17.20; N16 5.23 1.77 16.36; N17 2.02 3.52 16.57; N20 5.08 5.22 16.65; C126 4.10 7.07 19.88; H127 3.99 7.13 20.96; H128 4.55 8.00 19.54; H129 3.09 6.93 19.47; N130 3.91 1.76 18.81; H131 4.75 6.22 19.65; H132 4.75 1.76 19.38; H133 3.12 1.76 19.46"}, "run_times": ["relaxations with the learned potential PET-MAD and D3(BJ) (129 atoms): 36 s on 8 vCPUs (AMD EPYC).", "search for the step's paths with the learned potential PET-MAD and D3(BJ) (133 atoms): 3,851 s on 16 vCPUs (AMD EPYC).", "r²SCAN+rVV10 relaxation in our DFT code, with the learned potential PET-MAD choosing the steps, 3 runs (128 to 133 atoms): 93 to 284 s each on 16 vCPUs (AMD EPYC, Intel Xeon, Intel Xeon 6975P-C).", "r²SCAN+rVV10 single point in our DFT code, with a search for lower electronic states, 6 runs (128 to 133 atoms): 186 to 613 s each on 16 vCPUs (AMD EPYC, Intel Xeon).", "r²SCAN+rVV10 relaxation of a molecule in our DFT code, with the learned potential PET-MAD choosing the steps, 2 runs (4 to 5 atoms): 13 to 22 s each on 8 vCPUs (AMD EPYC).", "r²SCAN+rVV10 single point of a molecule in our DFT code, with a search for lower electronic states, 2 runs (4 to 5 atoms): 16 to 27 s each on 8 vCPUs (AMD EPYC, Intel Xeon).", "r²SCAN+rVV10 search for saddles and their ends in our DFT code, with the learned potential PET-MAD choosing the steps (133 atoms): 1,631 s on 16 vCPUs (Intel Xeon).", "rev-vdW-DF2 single point of a molecule in our DFT code, with a search for lower electronic states, 2 runs (4 to 5 atoms): 11 to 20 s each on 8 vCPUs (AMD EPYC, Intel Xeon).", "RPBE single point of a molecule in our DFT code, with a search for lower electronic states, 2 runs (4 to 5 atoms): 7 to 8 s each on 8 vCPUs (AMD EPYC, Intel Xeon).", "HSE06-D3(BJ) single point of a molecule in our DFT code, with a search for lower electronic states, 2 runs (4 to 5 atoms): 12 to 24 s each on 8 vCPUs (AMD EPYC, Intel Xeon).", "ωB97M-V single point of a molecule in our DFT code, with a search for lower electronic states, 2 runs (4 to 5 atoms): 30 to 69 s each on 8 vCPUs (AMD EPYC, Intel Xeon).", "rev-vdW-DF2 single point in our DFT code, with a search for lower electronic states (129 atoms): 409 s on 16 vCPUs (Intel Xeon).", "RPBE single point in our DFT code, with a search for lower electronic states (129 atoms): 162 s on 16 vCPUs (Intel Xeon).", "HSE06-D3(BJ) single point in our DFT code, with a search for lower electronic states (129 atoms): 1,217 s on 16 vCPUs (AMD EPYC).", "a run of our DFT code that needed more memory (129 atoms): 1,442 s on 16 vCPUs (AMD EPYC).", "ωB97M-V single point in our DFT code, with a search for lower electronic states (129 atoms): 4,291 s on 32 vCPUs (AMD EPYC 9755).", "rev-vdW-DF2 single points on 4 structures in our DFT code, with a search for lower electronic states (133 atoms): 374 s on 16 vCPUs (AMD EPYC).", "RPBE single points on 4 structures in our DFT code, with a search for lower electronic states (133 atoms): 897 s on 16 vCPUs (Intel Xeon).", "HSE06-D3(BJ) single points on 4 structures in our DFT code, with a search for lower electronic states (133 atoms): 120 s on one H100.", "ωB97M-V single points on 4 structures in our DFT code, with a search for lower electronic states (133 atoms): 314 s on one H100.", "r²SCAN+rVV10 force constants by finite differences in our DFT code, 5 runs (128 to 133 atoms): 1,523 to 4,379 s each on 16 vCPUs (AMD EPYC, AMD EPYC 9755, Intel Xeon).", "r²SCAN+rVV10 force constants by finite differences in our DFT code, 2 runs (4 to 5 atoms): 49 to 122 s each on 8 vCPUs (AMD EPYC, Intel Xeon)."]}